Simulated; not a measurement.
{"formula": "La3Cu4Zn7", "space_group": "C2/m", "property": "plasma frequency and Fermi velocity", "method": {"name": "r²SCAN", "program": "The DFT code and BoltzTraP2 26.3.1", "known_error": "In our tests on 28 metals, its plasma frequencies missed the measured ones by 13% in the median and were mostly too high, most of all in the magnets Fe and FeSn, at 1.7 and 2.6 times the measured."}, "notes": ["BoltzTraP2 interpolated the bands from 1690 irreducible k-points. The sums over the Fermi surface are at 300 K, without spin–orbit coupling. The plasma frequency is Drude's, unscreened. All electrons are taken to have one mean free path λ, which isn't calculated. Correlations that make electrons heavier are left out."], "structure": {"cell": {"a": 15.668, "b": 4.372, "c": 8.911, "beta": 122.94}, "sites": [["La", "2a", 0, 0, 0], ["La", "4i", 0.2989, 0, 0.2985], ["Cu", "4i", 0.125, 0, 0.8381], ["Cu", "4i", 0.3391, 0, 0.6996], ["Zn", "2c", 0, 0, 0.5], ["Zn", "4i", 0.137, 0, 0.4183], ["Zn", "4i", 0.3339, 0, 0.9837], ["Zn", "4i", 0.499, 0, 0.6976]], "relaxed_in": "r²SCAN", "starting_structure": "a calculated one from the Alexandria database"}, "values": {"plasma_frequency_eV": 3.41, "rms_fermi_velocity_1e5_m_per_s": 4.06, "resistivity_times_mean_free_path_1e-16_ohm_m2": 18.9, "lowest_plasma_frequency_eV": 2.83, "highest_plasma_frequency_eV": 4.21, "resistivity_times_mean_free_path_along_best_axis_1e-16_ohm_m2": 13.2, "resistivity_times_mean_free_path_along_worst_axis_1e-16_ohm_m2": 26.3}, "ground_state": {"method": "r²SCAN", "program": "dft", "energy_above_hull_meV_per_atom": 42, "magnetic_order": "none"}, "notes_on_the_results": {"notes": ["The plasma frequency is 4.21 eV along b, 3.02 at 9° from the normal to the bc plane and 2.83 at 9° from c, with a root mean square of 3.41. On their own k-mesh, these sums have 0.49 states per eV and atom at the Fermi level.", "The resistivity times λ is 13.2 × 10⁻¹⁶ Ω m² along b, 22.1 at 11° from the normal to the bc plane and 26.3 at 11° from c, with a harmonic mean of 18.9."]}, "run_times": {"this_property": ["r²SCAN single point with band energies, 8 runs (14 atoms, 189 k-points): from 13 s (bands at 85 k-points) to 70 s (bands at 845 k-points) on 16 vCPUs, summing to 5.4 min.", "BoltzTraP2, band interpolation and Boltzmann transport, 4 runs (14 atoms, 8 bands): from 3 s (85 irreducible k-points) to 17 s (1,690 irreducible k-points) on 4 vCPUs (AMD EPYC), summing to 28 s.", "Together these used 89 vCPU-minutes."]}}